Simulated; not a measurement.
{"formula": "HfAl3", "space_group": "Pm-3m", "property": "surface energy and work function", "of": {"face": "(1 1 0)", "terminations": ["HfAl, with 2 Al at 1.44 Å beneath it as cut", "2 Al, with HfAl at 1.44 Å beneath it as cut"]}, "method": {"name": "r²SCAN on a slab", "program": "dft", "known_error": "In our r²SCAN tests, work functions were 0.2 eV too low on average and up to 0.7 (37 faces of 16 crystals), and five elements' mean surface energies within 21% of measurement; compounds' are untested."}, "notes": ["The surface stress is rough: in our test on one face of a metal, it went from 0.8 to 1.9 N/m with the mesh and the thickness.", "The cut breaks 25.7 Al–Al (2.87 Å) and 25.7 Hf–Al (2.87 Å) bonds per nm², for the two new faces together.", "The slab's two sides differ, so its energy and stress are their means, and any pair of numbers is in the order of the terminations.", "The slab is bare and stoichiometric. A learned potential (PET-OMat) chose its cut and starting positions, from which r²SCAN relaxed it, with its middle held. A reconstruction may have been missed, and no other thickness was tried.", "The values leave out spin–orbit coupling."], "caution": "The crystal's structure or ground state is in some doubt; see the notes after the results.", "structure": {"cell": {"a": 4.062}, "sites": [["Hf", "1a", 0, 0, 0], ["Al", "3c", 0, 0.5, 0.5]], "relaxed_in": "r²SCAN", "starting_structure": "a calculated one from the Open Quantum Materials Database", "slab": {"atoms": 20, "thickness_A": 14.4, "surface_cell": {"a": 4.06, "b": 5.74, "gamma": 90.0}}}, "values": {"mean_surface_energy_J_per_m2": 1.6, "work_function_eV": [4.08, 4.11], "mean_tensile_surface_stress_averaged_over_directions_N_per_m": 1.9, "outer_atoms_move_out_from_slab_middle_A": [{"Hf": -0.14, "Al": 0.11}, {"Al": -0.02}]}, "ground_state": {"method": "r²SCAN", "program": "dft", "energy_above_hull_meV_per_atom": 30, "magnetic_order": "none"}, "notes_on_the_results": {"notes": ["Another cut of this face gives 1.46 J/m².", "Another cut of this face gives 1.54 J/m².", "The remaining notes are on the crystal's structure and ground state.", "The crystal lies 30 meV per atom above another structure of this formula, one from the Materials Project in space group I4/mmm."]}, "run_times": {"this_property": ["The learned potential PET-OMat, first guess at the structure, which DFT may not use (4 atoms): 10 s on 4 vCPUs (AMD EPYC).", "The learned potential PET-OMat, screening and relaxations of candidate slabs, 3 runs (at most 112 atoms): from 30 s (1 face) to 65 s (8 faces) on 16 vCPUs, summing to 2.2 min.", "r²SCAN relaxation in a fixed cell (28 atoms, 49 k-points, cell with vacuum, 5 steps): 52 s on 4 vCPUs (Intel Xeon Platinum 8259CL).", "r²SCAN single point, 2 runs: 17 s (4 atoms, 2,800 k-points) and 29 s (28 atoms, 100 k-points, cell with vacuum) on 4 vCPUs (Intel Xeon).", "r²SCAN relaxation in a fixed cell, 4 runs (cell with vacuum): from 16 s (16 atoms, 81 k-points, 4 steps) to 47 s (40 atoms, 35 k-points, 5 steps) on 16 vCPUs, summing to 2.0 min.", "r²SCAN single point, 4 runs: from 16 s (4 atoms, 3,136 k-points) to 58 s (16 atoms, 196 k-points, cell with vacuum) on 4 vCPUs (Intel Xeon), summing to 2.8 min.", "r²SCAN single point, 3 runs (cell with vacuum): from 31 s to 80 s (both of those: 40 atoms, 70 k-points) on 16 vCPUs, summing to 2.4 min.", "Together these used 2.1 vCPU-hours.", "These runs were for 5 cuts of its faces together."]}}